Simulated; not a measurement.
{"formula": "Hf10Ga3Sb3", "space_group": "P-62m", "property": "Mössbauer parameters", "of": {"nucleus": "121Sb"}, "method": {"name": "r²SCAN", "program": "dft", "known_error": "In our tests its isomer shifts missed 16 measured ones by 0.5 mm/s on average, and its quadrupole couplings missed 83 measured ones of various elements, three of them Sb's, by 10% in the median."}, "notes": ["The parameters are for atoms at rest. Velocities are for the γ ray of 37.13 keV. The coupling is eQVzz, for the ground level's tabulated quadrupole moment Q of −543 mb (Stone, IAEA, INDC(NDS)-0833, 2021).", "The isomer shift is against InSb, from the density at the nucleus by a straight line that is fitted to the measured shifts of 16 sites. In our tests that line put InSb itself at +0.47 mm/s, and not at zero. How well it ranks similar crystals hasn't been tested.", "Spin–orbit coupling is left out, which can move the gradients at and beside Hf and Sb. In our tests it moved some heavy elements' by next to nothing, and Bi's in Bi₂Se₃ by over half.", "Where the asymmetry is near 1, the signs and Vzz's axis say little."], "structure": {"cell": {"a": 8.2, "c": 5.622}, "sites": [["Hf", "3f", 0.2513, 0, 0], ["Hf", "3g", 0.7572, 0, 0.5], ["Hf", "4h", "1/3", "2/3", 0.2428], ["Ga", "3f", 0.6124, 0, 0], ["Sb", "3g", 0.3969, 0, 0.5]], "relaxed_in": "r²SCAN", "starting_structure": "a calculated one, made by putting other elements into a structure from the Materials Project or the Crystallography Open Database and relaxing it with the learned potential PET-OMat"}, "values": {"sites": {"Sb": {"isomer_shift_mm_per_s": 2.47, "quadrupole_coupling_mm_per_s": 4.28, "Vzz_1e21_V_per_m2": -9.77, "asymmetry": 0.95, "Vzz_axis": "at right angles to c"}}}, "ground_state": {"method": "r²SCAN", "program": "dft", "energy_above_hull_meV_per_atom": 34, "magnetic_order": "none"}, "notes_on_the_results": {"notes": ["By Löwdin's projections, Sb's valence shell holds 1.36 s and 3.57 p electrons, of which the p orbital along the axis of Vzz holds 1.23 electrons, and the two across it 1.17 each on average. These counts move charge from anions to cations, so they compare only between sites with like neighbours, and to about 0.03 electron. In our tests an imbalance of under 0.2 electron followed the gradient poorly. In a few test crystals an s electron was worth about −19 mm/s of shift, and a p electron +1."]}, "run_times": {"this_property": ["r²SCAN single point with electric field gradients (16 atoms, 768 k-points): 81 s on 16 vCPUs (Intel Xeon).", "r²SCAN single point with electric field gradients (16 atoms, 324 k-points): 2.5 min on 4 vCPUs (Intel Xeon).", "r²SCAN single point (16 atoms, 324 k-points): 3.6 min on 4 vCPUs (Intel Xeon).", "Together these used 46 vCPU-minutes."]}}